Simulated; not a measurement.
{"formula": "Ba12RhAu6", "space_group": "R-3", "property": "electric field gradients and quadrupole couplings", "method": {"name": "r²SCAN", "program": "dft", "known_error": "These runs use's own PAW data, which differ from the ground state's."}, "notes": ["The gradients are for atoms at rest. Vzz is the tensor's principal value of largest size. A coupling is the size of eQVzz/h, for the isotope's tabulated quadrupole moment Q (Stone, IAEA, INDC(NDS)-0833, 2021). A site's number counts its element's sites in the structure's order.", "Spin–orbit coupling is left out, which can move the gradients at and beside Au. In our tests it moved some heavy elements' by next to nothing, and Bi's in Bi₂Se₃ by over half."], "caution": "Some of these results are doubtful; see the notes after them.", "values": {"sites": {"Ba1": {"Vzz_1e21_V_per_m2": 3.74, "asymmetry": 0.82, "isotope": "137Ba", "quadrupole_coupling_size_MHz": 21.4, "highest_NQR_line_MHz": 11.8}, "Ba2": {"Vzz_1e21_V_per_m2": 3.4, "asymmetry": 0.15, "isotope": "137Ba", "quadrupole_coupling_size_MHz": 19.4, "highest_NQR_line_MHz": 9.74}, "Rh": {"Vzz_1e21_V_per_m2": -3.36, "asymmetry": 0.0}, "Au": {"Vzz_1e21_V_per_m2": 13.7, "asymmetry": 0.89, "Vzz_axis": "towards a neighbouring Ba", "isotope": "197Au", "quadrupole_coupling_size_MHz": 181, "highest_NQR_line_MHz": 101}}}, "structure": {"cell": {"a": 14.378, "c": 13.653}, "sites": [["Ba", "18f", 0.0264, 0.2171, 0.3955], ["Ba", "18f", 0.0412, 0.1957, 0.8832], ["Rh", "3a", 0, 0, 0], ["Au", "18f", 0.0454, 0.2663, 0.6454]], "relaxed_in": "r²SCAN", "starting_structure": "a calculated one from the Alexandria database"}, "ground_state": {"method": "r²SCAN", "program": "dft", "energy_above_hull_meV_per_atom": 9, "magnetic_order": "none"}, "notes_on_the_results": {"notes": ["By Löwdin's projections in the DFT code, Au's d orbitals hold 9.71 electrons, and dxy + dx²−y² − (dxz + dyz)/2 − dz² is +0.02, with z along the axis of Vzz. These counts move charge from anions to cations, so they compare only between sites with like neighbours, and to about 0.03 electron. A positive imbalance makes Vzz more positive, but uneven p orbitals, which aren't counted, often outweigh it.", "The gradient at Au is less sure than the known error says. Those of linear gold(I) were 11 to 38% too small, and those of square-planar gold(III) up to 1.9 mm/s off, most of all where the measured one is near zero.", "At Ba1, Ba2 and Rh, a coarser mesh of k-points may change the gradient by up to a quarter, or by 0.04 × 10²¹ V/m² where it is small.", "Where the asymmetry is near 1, Vzz's sign and axis say little."]}, "run_times": {"this_property": ["r²SCAN single point with electric field gradients (19 atoms, 275 k-points): 44 s on 16 vCPUs (Intel Xeon).", "r²SCAN single point with electric field gradients on a coarser k-mesh as a check (19 atoms, 128 k-points): 72 s on 4 vCPUs (Intel Xeon).", "r²SCAN single point (19 atoms, 128 k-points): 82 s on 16 vCPUs (Intel Xeon).", "Together these used 38 vCPU-minutes."]}}